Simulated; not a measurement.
{"formula": "KSb", "space_group": "P2_1/c", "property": "relaxed structure and ground state", "method": {"name": "optB88-vdW", "program": "VASP 6.6.1", "in_general": "The crystal is relaxed with density functional theory in VASP, a plane-wave PAW code, using optB88-vdW, a nonlocal van der Waals functional, with spin. DFT starts from a learned potential's guess (PET-MAD or PET-OMat) where that lies near the starting structure, and from the starting structure too where the guess goes far. A few collinear magnetic orders are tried wherever a moment survives, and the relaxation keeps the starting symmetry unless such an order lowers it. All this is at 0 K, for perfectly ordered crystals, without zero-point energy, spin–orbit coupling or a Hubbard U. VASP gives the energies, forces and stresses, and our own optimiser moves the atoms and the cell, with the stress corrected for the finite cutoff."}, "structure": {"cell": {"a": 7.165, "b": 6.976, "c": 13.366, "beta": 115.1}, "sites": [["K", "4e", 0.2222, 0.0993, 0.3307], ["K", "4e", 0.2397, 0.6673, 0.5339], ["Sb", "4e", 0.3145, 0.1676, 0.6195], ["Sb", "4e", 0.3184, 0.5993, 0.2881]], "relaxed_in": "optB88-vdW", "starting_structure": "a measured one from the Crystallography Open Database", "before_relaxation": {"space_group": "P2_1/c", "cell": {"a": 7.156, "b": 6.917, "c": 13.355, "beta": 115.17}, "sites": [["K", "4e", 0.2189, 0.101, 0.3318], ["K", "4e", 0.2395, 0.6668, 0.5317], ["Sb", "4e", 0.3191, 0.1662, 0.6231], ["Sb", "4e", 0.3222, 0.6009, 0.2865]]}}, "values": {"volume_Å3_per_atom": 37.81, "density_g_per_cm3": 3.53, "formation_energy_eV_per_atom": -0.519, "band_gap_eV": 0.7, "least_direct_gap_eV": 0.73, "magnetic_order": "none"}, "measured": ["Measured at an unlisted temperature: a = 7.156 Å, b = 6.917 Å, c = 13.355 Å and β = 115.17° (Zeitschrift für Kristallographie 155, 307, 1981; COD 8103558). The relaxed volume is 1.1% larger. In the measured cell, the relaxed fractional coordinates put every atom within 0.05 Å of its measured place."], "notes_on_the_results": {"notes": ["Relaxed KSb: space group P2_1/c, 16 atoms in the primitive cell, 37.81 Å³ per atom, 3.53 g/cm³", "Neighbours: K1 has 6 Sb at 3.51 to 3.66 Å and 2 K at 3.86 and 4.02 Å [1 more Sb at 4.22 Å]. K2 has 6 Sb at 3.57 to 3.79 Å and 3 K (1 at 3.86, 1 at 3.93 and 1 at 4.02 Å) [1 more Sb at 4.37 Å]. Sb1 has 2 Sb at 2.89 and 2.91 Å (109° apart) and 6 K at 3.55 to 3.79 Å [1 more K at 4.37 Å]. Sb2 has 2 Sb at 2.89 and 2.91 Å (114° apart) and 6 K at 3.51 to 3.65 Å [1 more K at 4.22 Å].", "Formation energy: −0.519 eV per atom, from bcc K (space group Im-3m) and rhombohedral Sb (space group R-3m).", "Magnetism: no moments survive from a start with parallel spins.", "Band gap (optB88-vdW): 0.70 eV, indirect, from a point near k = (0.13, 0, 0.3) to a point near k = (0.25, 0, −0.06). At their nearest, the two edges' k-points lie 0.17 Å⁻¹ apart. The least direct gap is 0.73 eV, at a point near k = (0.23, 0, −0.03). Here k is in the reciprocal axes of the conventional cell."]}, "run_times": {"this_calculation": ["VASP, optB88-vdW single point (16 atoms, 8 k-points, spin-polarised, light settings): 2.4 min on 32 vCPUs (AMD EPYC).", "The learned potential PET-OMat, finite-difference Hessian to precondition DFT's relaxation, 2 runs (16 atoms): 12 to 13 s each on 4 vCPUs (AMD EPYC).", "VASP, optB88-vdW relaxation, 2 runs (16 atoms): 4.9 min (36 k-points, 3 steps) and 8.8 min (18 k-points, 7 steps) on 32 vCPUs (AMD EPYC).", "VASP, optB88-vdW single point with band energies (16 atoms, 36 k-points, bands at 146 k-points): 22 min on 32 vCPUs (AMD EPYC).", "Together these used 20 vCPU-hours."]}}